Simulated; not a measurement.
{"formula": "BiScTe3", "space_group": "R3m", "property": "a calculation that gave no result", "of": {"calculation": "the static χ⁽²⁾"}, "method": {"name": "the static χ⁽²⁾, with the third order in plain r²SCAN, for the crystal as relaxed in r²SCAN+rVV10", "program": "dft"}, "notes": ["The remaining notes are on the crystal's structure and ground state.", "Without spin–orbit coupling, the gap in r²SCAN+rVV10 of a compound of Pb, Bi or Po can be far wider than the real one, as it is in PbTe and Bi₂Te₃.", "With spin–orbit coupling a gap in r²SCAN+rVV10 is usually too narrow, so it needn't be nearer the real one than the gap without."], "structure": {"cell": {"a": 4.248, "c": 30.96}, "sites": [["Bi", "3a", 0, 0, 0], ["Sc", "3a", 0, 0, 0.2038], ["Te", "3a", 0, 0, 0.3895], ["Te", "3a", 0, 0, 0.5946], ["Te", "3a", 0, 0, 0.8221]], "relaxed_in": "r²SCAN+rVV10", "starting_structure": "a calculated one, made by putting other elements into a structure from the Materials Project or the Crystallography Open Database and relaxing it with the learned potential PET-OMat"}, "ground_state": {"method": "r²SCAN+rVV10", "program": "dft", "energy_above_hull_meV_per_atom": 23, "magnetic_order": "none"}, "notes_on_the_results": {"notes": ["It would need more k-points or memory than this calculation was allowed."]}, "run_times": {"this_calculation": ["r²SCAN DFPT Raman tensors and χ⁽²⁾ with their ground state, out of memory (5 atoms, 64 k-points, 12,544-point k-mesh for the field's response in a reduced basis): 29 min on 32 vCPUs (AMD EPYC)."]}}